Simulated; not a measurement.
{"formula": "FeNi4Ir2", "space_group": "C2/m", "property": "relaxed structure and formation energy", "method": {"name": "r²SCAN", "program": "dft", "known_error": "On magnetic metals in our tests, it missed measured formation enthalpies by 0.08 eV per atom and volumes by 2% on average. Its competing phases and elements may have used any of our builds. Put on one zero, their energies agreed within 0.13 meV per atom in nine of ten, but about one magnetic run in fifty ended in another state."}, "notes": ["A learned potential took the relaxation's first steps, and DFT finished it. No distortion of lower symmetry was looked for, except any that an order of spins or orbitals brings, so the crystal may be unstable against one.", "The values with spin–orbit coupling rest on a further run, with no atom moved and the spins started along c. All the others leave it out.", "The hull is built from a list of measured and predicted phases of these elements, in the same method. Most of those were relaxed by a learned potential and then loosely by DFT, which in a few left the potential's cell as it was.", "In our tests the cohesive energies of 22 transition metals missed by 0.4 eV per atom on average, and a compound carries its elements' errors in proportion.", "The states at the Fermi level are averaged over about 0.1 eV.", "A label such as Ni1 counts that element's sites, in the structure's order.", "The formation energy is relative to ferromagnetic bcc Fe, ferromagnetic fcc Ni and fcc Ir.", "Our list of phases has no other structure of this formula, so none was compared.", "r²SCAN puts the magnetic metals Cr, Fe and Co too low in energy beside many of their compounds, so one that has been made can seem unstable, most of all where that element is among its competing phases. In our tests, the formation energies of CoSb, Co₂P, Zr₂Co, HfCo₂, FeGe, FeSi and Cr₃Si lay about 0.1 to 0.2 eV per atom above measured ones, but those of Pt's alloys with Cr or Fe (CrPt₃, FePt, FePt₃ and Fe₃Pt) lay about as far below.", "r²SCAN can give a metal moments that are too large, or that the real one lacks, and can choose the wrong order."], "values": {"formation_energy_eV_per_atom": -0.022, "energy_above_hull_meV_per_atom": 61, "cohesive_energy_eV_per_atom": 5.38, "band_gap_eV": 0.0, "states_at_fermi_level_per_eV_per_atom": 0.9, "unenhanced_sommerfeld_coefficient_mJ_per_K2_per_mol_of_atoms": 2.11, "density_g_per_cm3": 13.36, "volume_Å3_per_atom": 11.99, "magnetic_order": "ferromagnetic", "kind_of_order_is_decided_in_this_method": true, "net_moment_μB_per_formula_unit": 7.25, "formation_energy_with_spin_orbit_eV_per_atom": -0.027, "band_gap_with_spin_orbit_eV": 0.0, "states_at_fermi_level_with_spin_orbit_per_eV_per_atom": 0.95, "dimensions_of_bonding": 3, "is_polar": false, "nearest_neighbours_Å": {"Ni–Ni": 2.48, "Ni–Ir": 2.5, "Fe–Ir": 2.58}, "neighbours": {"Fe": "6 Ir (4 at 2.58 and 2 at 2.59 Å) and 6 Ni (2 at 2.59 and 4 at 2.60 Å) [cuboctahedron]", "Ni1": "3 Ir (1 at 2.50 and 2 at 2.55 Å), 8 Ni at 2.53 to 2.57 Å and 1 Fe at 2.59 Å [cuboctahedron]", "Ni2": "6 Ni (1 at 2.48, 4 at 2.54 and 1 at 2.57 Å), 4 Ir (1 at 2.53, 2 at 2.57 and 1 at 2.68 Å) and 2 Fe at 2.60 Å [cuboctahedron]", "Ir": "7 Ni at 2.50 to 2.68 Å, 3 Fe (2 at 2.58 and 1 at 2.59 Å) and 2 Ir at 2.67 Å [cuboctahedron]"}, "shortest_distances_of_other_pairs_Å": {"Fe–Fe": 3.64}, "lowest_mixture_of_other_formulas": [{"formula": "FeNi3", "space_group": "Pm-3m", "share_of_atoms": 0.514, "formation_energy_eV_per_atom": -0.13, "structure_is_from": "the Materials Project"}, {"formula": "NiIr", "space_group": "I4_1/amd", "share_of_atoms": 0.371, "formation_energy_eV_per_atom": -0.021, "structure_is_from": "Alexandria"}, {"formula": "FeIr7", "space_group": "Fm-3m", "share_of_atoms": 0.114, "formation_energy_eV_per_atom": -0.071, "structure_is_from": "Alexandria"}], "energy_above_that_mixture_meV_per_atom": 61}, "structure": {"cell": {"a": 8.074, "b": 3.64, "c": 5.772, "beta": 98.37}, "sites": [["Fe", "2a", 0, 0, 0], ["Ni", "4i", 0.142, 0, 0.4322], ["Ni", "4i", 0.4309, 0, 0.2939], ["Ir", "4i", 0.2859, 0, 0.8455]], "relaxed_in": "r²SCAN", "before_relaxation": {"source": "a calculated one from the Alexandria database", "space_group": "C2/m", "cell": {"a": 8.092, "b": 3.672, "c": 5.78, "beta": 99}, "sites": [["Fe", "2a", 0, 0, 0], ["Ni", "4i", 0.1428, 0, 0.4308], ["Ni", "4i", 0.4316, 0, 0.2916], ["Ir", "4i", 0.2873, 0, 0.8513]]}}, "run_times": {"relaxation_and_ground_state": ["The learned potential PET-OMat, first guess at the structure, which DFT may not use (7 atoms): 7 s on 4 vCPUs (Intel Xeon).", "r²SCAN single point, 2 runs (7 atoms): 11 s (108 k-points, spin-polarised) and 13 s (576 k-points, light settings) on 4 vCPUs (AMD EPYC).", "r²SCAN single point, 15 runs (spin-polarised): from 8 s (7 atoms, 576 k-points, light settings) to 94 s (28 atoms, 200 k-points, light settings) on 16 vCPUs (AMD EPYC), summing to 6.0 min.", "r²SCAN relaxation, 4 runs (spin-polarised): from 17 s (7 atoms, 480 k-points, 6 steps) to 84 s (28 atoms, 140 k-points, 6 steps) on 16 vCPUs (AMD EPYC), summing to 2.7 min.", "r²SCAN single point with band energies, 2 runs (7 atoms, 1,280 k-points, bands at 355 k-points, spin-polarised): 26 s each on 16 vCPUs (AMD EPYC).", "r²SCAN single point with density of states (7 atoms, 240 k-points, 1,920-point k-mesh for the density of states, spin-polarised): 14 s on 16 vCPUs (AMD EPYC).", "r²SCAN+SOC single point with density of states (7 atoms, 240 k-points, 1,920-point k-mesh for the density of states): 31 s on 16 vCPUs (AMD EPYC).", "Together these used 2.8 vCPU-hours."]}}